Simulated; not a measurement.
{"material": "amorphous Y₀.₇Ga₀.₃O₀.₉₁N₀.₃₉ on 4H-SiC", "family": "amorphous insulators on GaN and silicon carbide", "design": {"channel": "4H-SiC", "host": "Y", "guest": "Ga", "share": 0.3, "nitrogen": 0.3}, "what": "one periodic stack of amorphous Y₀.₇Ga₀.₃O₀.₉₁N₀.₃₉ and 4H-SiC(0001), with two interfaces", "formula": "Ga13Y31C120H24N20O48Si120", "method": "Quenched from the melt with the learned potential PET-MAD, and partly relaxed in r²SCAN with the channel's inner planes held. The barriers use this stack's line-up, HSE06 edges for the channel, and dielectric-dependent PBE0 edges for the vibrating glass. The channel is two mirrored halves, whose backs are capped with hydrogen and face each other across a gap.", "check_against_measurements": {"summary": "Barriers for holes were compared with 18 photoemission values from three groups, mostly of simple oxides on GaN. A change of insulator within one group's values was 0.63 eV off, against 1.03 eV for predicting no change, but among the metal oxides alone it was hardly better than predicting no change. Barriers for electrons failed the same check (1.6 eV off, no better than no change), and oxynitrides, the interface's own dipole and the other properties are unchecked.", "properties": {"barrier for holes": {"bar": "missed, with an error in a change of 0.63 eV, where 0.5 was allowed and predicting no change gives 1.03", "least_change_taken_as_resolved": "0.65 eV"}}, "failed": {"barrier for electrons": "an error in a change of 1.63 eV, against a bar of 0.50 and 1.60 for predicting no change"}}, "known_limit": "Against 12 measured cases on GaN and SiC, ten of this method's conduction edges were within about 0.8 eV, as often high as low. MgO's was about 3 eV too low, and that of an oxide of Al and Ti 1.5 eV too high. So a change in the barrier for electrons between insulators was no better than predicting none.", "caveats": ["By our own rule, a cell is partly crystallised if its cations' strongest Bragg peak is over half a perfect crystal's. Glassy ones have 0.15 to 0.4 of it, and some lie between.", "The hybrid's gaps of these glasses can miss those of real films by about 2 eV either way. Silica's is 9.9 eV against a measured 8.9 (Afanas'ev and Stesmans, 2000), and MgO's barriers on GaN are 2.3 eV for holes and 0.1 for electrons, against a measured 1.2 and 2.8 (Supardan and colleagues, 2019)."], "quench_ps": 13.8, "partly_crystallised": false, "strongest_bragg_peak_of_the_cations": 0.29, "barriers_ev": {"electrons": -0.385, "holes": 1.187}, "r2scan_gap_at_one_k_point_ev": 1.359, "largest_force_left_ev_angstrom": 0.112, "structure_from_learned_potential": {"lattice_angstrom": [[9.228, 5.328, 0.0], [-9.228, 5.328, 0.0], [0.0, 0.0, 46.612]], "sites_fractional": [["Si", 0.9978, 0.4998, 0.5881], ["Si", 0.1704, 0.8423, 0.5889], ["Si", 0.9996, 0.0, 0.5875], ["Si", 0.1732, 0.3448, 0.5868], ["Si", 0.3297, 0.6727, 0.5884], ["Si", 0.3309, 0.1707, 0.5896], ["Si", 0.505, 0.5028, 0.5878], ["Si", 0.6641, 0.8326, 0.5921], ["Si", 0.5003, 0.0053, 0.5891], ["Si", 0.6695, 0.3329, 0.587], ["Si", 0.8379, 0.6667, 0.5917], ["Si", 0.8417, 0.1719, 0.5886], ["C", 0.164, 0.6708, 0.5745], ["C", 0.3353, 0.0062, 0.5745], ["C", 0.1664, 0.171, 0.5745], ["C", 0.34, 0.5089, 0.5739], ["C", 0.5, 0.837, 0.5756], ["C", 0.5006, 0.3335, 0.5747], ["C", 0.6713, 0.6703, 0.5757], ["C", 0.832, 0.9998, 0.5752], ["C", 0.67, 0.1671, 0.5743], ["C", 0.833, 0.5018, 0.574], ["C", 0.0012, 0.8345, 0.5748], ["C", 0.0044, 0.3378, 0.5732], ["Si", 0.1656, 0.6671, 0.5343], ["Si", 0.3336, 0.0011, 0.5344], ["Si", 0.1665, 0.1672, 0.5343], ["Si", 0.3349, 0.5021, 0.534], ["Si", 0.5005, 0.834, 0.535], ["Si", 0.5, 0.333, 0.5343], ["Si", 0.6682, 0.6679, 0.5352], ["Si", 0.8324, 0.9995, 0.5348], ["Si", 0.6672, 0.1662, 0.5342], ["Si", 0.8336, 0.5007, 0.5342], ["Si", 0.9997, 0.8327, 0.5346], ["Si", 0.0004, 0.3341, 0.5337], ["C", 0.1667, 0.5, 0.5205], ["C", 0.3333, 0.8333, 0.5205], ["C", 0.1667, 1.0, 0.5205], ["C", 0.3333, 0.3333, 0.5205], ["C", 0.5, 0.6667, 0.5205], ["C", 0.5, 0.1667, 0.5205], ["C", 0.6667, 0.5, 0.5205], ["C", 0.8333, 0.8333, 0.5205], ["C", 0.6667, 1.0, 0.5205], ["C", 0.8333, 0.3333, 0.5205], ["C", 0.0, 0.6667, 0.5205], ["C", 0.0, 0.1667, 0.5205], ["Si", 0.1667, 0.5, 0.4799], ["Si", 0.3333, 0.8333, 0.4799], ["Si", 0.1667, 1.0, 0.4799], ["Si", 0.3333, 0.3333, 0.4799], ["Si", 0.5, 0.6667, 0.4799], ["Si", 0.5, 0.1667, 0.4799], ["Si", 0.6667, 0.5, 0.4799], ["Si", 0.8333, 0.8333, 0.4799], ["Si", 0.6667, 1.0, 0.4799], ["Si", 0.8333, 0.3333, 0.4799], ["Si", 0.0, 0.6667, 0.4799], ["Si", 0.0, 0.1667, 0.4799], ["C", 0.1667, 0.6667, 0.4664], ["C", 0.3333, 0.0, 0.4664], ["C", 0.1667, 0.1667, 0.4664], ["C", 0.3333, 0.5, 0.4664], ["C", 0.5, 0.8333, 0.4664], ["C", 0.5, 0.3333, 0.4664], ["C", 0.6667, 0.6667, 0.4664], ["C", 0.8333, 0.0, 0.4664], ["C", 0.6667, 0.1667, 0.4664], ["C", 0.8333, 0.5, 0.4664], ["C", 0.0, 0.8333, 0.4664], ["C", 0.0, 0.3333, 0.4664], ["Si", 0.1667, 0.6667, 0.4259], ["Si", 0.3333, 0.0, 0.4259], ["Si", 0.1667, 0.1667, 0.4259], ["Si", 0.3333, 0.5, 0.4259], ["Si", 0.5, 0.8333, 0.4259], ["Si", 0.5, 0.3333, 0.4259], ["Si", 0.6667, 0.6667, 0.4259], ["Si", 0.8333, 0.0, 0.4259], ["Si", 0.6667, 0.1667, 0.4259], ["Si", 0.8333, 0.5, 0.4259], ["Si", 0.0, 0.8333, 0.4259], ["Si", 0.0, 0.3333, 0.4259], ["C", 1.0, 0.5, 0.4125], ["C", 0.1667, 0.8333, 0.4125], ["C", 0.0, 0.0, 0.4125], ["C", 0.1667, 0.3333, 0.4125], ["C", 0.3333, 0.6667, 0.4125], ["C", 0.3333, 0.1667, 0.4125], ["C", 0.5, 0.5, 0.4125], ["C", 0.6667, 0.8333, 0.4125], ["C", 0.5, 1.0, 0.4125], ["C", 0.6667, 0.3333, 0.4125], ["C", 0.8333, 0.6667, 0.4125], ["C", 0.8333, 0.1667, 0.4125], ["Si", 1.0, 0.5, 0.3719], ["Si", 0.1667, 0.8333, 0.3719], ["Si", 0.0, 0.0, 0.3719], ["Si", 0.1667, 0.3333, 0.3719], ["Si", 0.3333, 0.6667, 0.3719], ["Si", 0.3333, 0.1667, 0.3719], ["Si", 0.5, 0.5, 0.3719], ["Si", 0.6667, 0.8333, 0.3719], ["Si", 0.5, 1.0, 0.3719], ["Si", 0.6667, 0.3333, 0.3719], ["Si", 0.8333, 0.6667, 0.3719], ["Si", 0.8333, 0.1667, 0.3719], ["C", 0.1667, 0.6667, 0.3583], ["C", 0.3333, 0.0, 0.3583], ["C", 0.1667, 0.1667, 0.3583], ["C", 0.3333, 0.5, 0.3583], ["C", 0.5, 0.8333, 0.3583], ["C", 0.5, 0.3333, 0.3583], ["C", 0.6667, 0.6667, 0.3583], ["C", 0.8333, 0.0, 0.3583], ["C", 0.6667, 0.1667, 0.3583], ["C", 0.8333, 0.5, 0.3583], ["C", 0.0, 0.8333, 0.3583], ["C", 0.0, 0.3333, 0.3583], ["H", 0.1667, 0.6667, 0.3354], ["H", 0.3333, 0.0, 0.3354], ["H", 0.1667, 0.1667, 0.3354], ["H", 0.3333, 0.5, 0.3354], ["H", 0.5, 0.8333, 0.3354], ["H", 0.5, 0.3333, 0.3354], ["H", 0.6667, 0.6667, 0.3354], ["H", 0.8333, 0.0, 0.3354], ["H", 0.6667, 0.1667, 0.3354], ["H", 0.8333, 0.5, 0.3354], ["H", 0.0, 0.8333, 0.3354], ["H", 0.0, 0.3333, 0.3354], ["Si", 0.001, 0.4987, 0.9988], ["Si", 0.1648, 0.8331, 0.0006], ["Si", 0.0012, 0.0036, 0.9996], ["Si", 0.1667, 0.3318, 0.9995], ["Si", 0.3364, 0.6706, 0.9997], ["Si", 0.3312, 0.1633, 0.0017], ["Si", 0.4985, 0.4984, 0.9968], ["Si", 0.666, 0.8317, 0.9983], ["Si", 0.4963, 0.0003, 0.9997], ["Si", 0.6681, 0.3374, 0.9998], ["Si", 0.8312, 0.6688, 0.0019], ["Si", 0.8287, 0.1642, 0.9998], ["C", 0.1674, 0.6663, 0.0129], ["C", 0.3314, 0.9977, 0.0144], ["C", 0.1678, 0.1686, 0.0142], ["C", 0.3336, 0.5012, 0.0121], ["C", 0.502, 0.8357, 0.0129], ["C", 0.4999, 0.3341, 0.0127], ["C", 0.6626, 0.6654, 0.0129], ["C", 0.8303, 0.9983, 0.013], ["C", 0.6639, 0.1681, 0.013], ["C", 0.835, 0.5016, 0.0134], ["C", 0.9992, 0.8342, 0.0139], ["C", 0.9989, 0.3313, 0.0127], ["Si", 0.1668, 0.6664, 0.0537], ["Si", 0.3331, 0.9994, 0.0544], ["Si", 0.1667, 0.1672, 0.0542], ["Si", 0.3336, 0.5002, 0.0533], ["Si", 0.5007, 0.8338, 0.0537], ["Si", 0.5003, 0.3341, 0.0536], ["Si", 0.6654, 0.6666, 0.0537], ["Si", 0.8324, 0.9993, 0.0536], ["Si", 0.666, 0.1669, 0.0538], ["Si", 0.8338, 0.5001, 0.054], ["Si", 1.0, 0.8337, 0.0542], ["Si", 1.0, 0.3329, 0.0536], ["C", 0.1667, 0.5, 0.0674], ["C", 0.3333, 0.8333, 0.0674], ["C", 0.1667, 1.0, 0.0674], ["C", 0.3333, 0.3333, 0.0674], ["C", 0.5, 0.6667, 0.0674], ["C", 0.5, 0.1667, 0.0674], ["C", 0.6667, 0.5, 0.0674], ["C", 0.8333, 0.8333, 0.0674], ["C", 0.6667, 1.0, 0.0674], ["C", 0.8333, 0.3333, 0.0674], ["C", 0.0, 0.6667, 0.0674], ["C", 0.0, 0.1667, 0.0674], ["Si", 0.1667, 0.5, 0.108], ["Si", 0.3333, 0.8333, 0.108], ["Si", 0.1667, 1.0, 0.108], ["Si", 0.3333, 0.3333, 0.108], ["Si", 0.5, 0.6667, 0.108], ["Si", 0.5, 0.1667, 0.108], ["Si", 0.6667, 0.5, 0.108], ["Si", 0.8333, 0.8333, 0.108], ["Si", 0.6667, 1.0, 0.108], ["Si", 0.8333, 0.3333, 0.108], ["Si", 0.0, 0.6667, 0.108], ["Si", 0.0, 0.1667, 0.108], ["C", 0.1667, 0.6667, 0.1216], ["C", 0.3333, 0.0, 0.1216], ["C", 0.1667, 0.1667, 0.1216], ["C", 0.3333, 0.5, 0.1216], ["C", 0.5, 0.8333, 0.1216], ["C", 0.5, 0.3333, 0.1216], ["C", 0.6667, 0.6667, 0.1216], ["C", 0.8333, 0.0, 0.1216], ["C", 0.6667, 0.1667, 0.1216], ["C", 0.8333, 0.5, 0.1216], ["C", 0.0, 0.8333, 0.1216], ["C", 0.0, 0.3333, 0.1216], ["Si", 0.1667, 0.6667, 0.1621], ["Si", 0.3333, 0.0, 0.1621], ["Si", 0.1667, 0.1667, 0.1621], ["Si", 0.3333, 0.5, 0.1621], ["Si", 0.5, 0.8333, 0.1621], ["Si", 0.5, 0.3333, 0.1621], ["Si", 0.6667, 0.6667, 0.1621], ["Si", 0.8333, 0.0, 0.1621], ["Si", 0.6667, 0.1667, 0.1621], ["Si", 0.8333, 0.5, 0.1621], ["Si", 0.0, 0.8333, 0.1621], ["Si", 0.0, 0.3333, 0.1621], ["C", 1.0, 0.5, 0.1754], ["C", 0.1667, 0.8333, 0.1754], ["C", 0.0, 0.0, 0.1754], ["C", 0.1667, 0.3333, 0.1754], ["C", 0.3333, 0.6667, 0.1754], ["C", 0.3333, 0.1667, 0.1754], ["C", 0.5, 0.5, 0.1754], ["C", 0.6667, 0.8333, 0.1754], ["C", 0.5, 1.0, 0.1754], ["C", 0.6667, 0.3333, 0.1754], ["C", 0.8333, 0.6667, 0.1754], ["C", 0.8333, 0.1667, 0.1754], ["Si", 1.0, 0.5, 0.2161], ["Si", 0.1667, 0.8333, 0.2161], ["Si", 0.0, 0.0, 0.2161], ["Si", 0.1667, 0.3333, 0.2161], ["Si", 0.3333, 0.6667, 0.2161], ["Si", 0.3333, 0.1667, 0.2161], ["Si", 0.5, 0.5, 0.2161], ["Si", 0.6667, 0.8333, 0.2161], ["Si", 0.5, 1.0, 0.2161], ["Si", 0.6667, 0.3333, 0.2161], ["Si", 0.8333, 0.6667, 0.2161], ["Si", 0.8333, 0.1667, 0.2161], ["C", 0.1667, 0.6667, 0.2296], ["C", 0.3333, 0.0, 0.2296], ["C", 0.1667, 0.1667, 0.2296], ["C", 0.3333, 0.5, 0.2296], ["C", 0.5, 0.8333, 0.2296], ["C", 0.5, 0.3333, 0.2296], ["C", 0.6667, 0.6667, 0.2296], ["C", 0.8333, 0.0, 0.2296], ["C", 0.6667, 0.1667, 0.2296], ["C", 0.8333, 0.5, 0.2296], ["C", 0.0, 0.8333, 0.2296], ["C", 0.0, 0.3333, 0.2296], ["H", 0.1667, 0.6667, 0.2526], ["H", 0.3333, 0.0, 0.2526], ["H", 0.1667, 0.1667, 0.2526], ["H", 0.3333, 0.5, 0.2526], ["H", 0.5, 0.8333, 0.2526], ["H", 0.5, 0.3333, 0.2526], ["H", 0.6667, 0.6667, 0.2526], ["H", 0.8333, 0.0, 0.2526], ["H", 0.6667, 0.1667, 0.2526], ["H", 0.8333, 0.5, 0.2526], ["H", 0.0, 0.8333, 0.2526], ["H", 0.0, 0.3333, 0.2526], ["Y", 0.3482, 0.3034, 0.9341], ["Y", 0.2801, 0.048, 0.8226], ["O", 0.2422, 0.4617, 0.8515], ["O", 0.1676, 0.3092, 0.7328], ["Y", 0.6609, 0.1796, 0.9346], ["O", 0.6845, 0.3321, 0.622], ["O", 0.8776, 0.8066, 0.7], ["O", 0.4991, 0.0174, 0.624], ["Y", 0.3818, 0.7068, 0.841], ["Y", 0.6783, 0.0247, 0.6512], ["Y", 0.7427, 0.984, 0.8774], ["O", 0.7657, 0.7446, 0.7754], ["Y", 0.3609, 0.3198, 0.7062], ["Ga", 0.8775, 0.2367, 0.7676], ["Y", 0.0012, 0.3513, 0.8727], ["N", 0.529, 0.8902, 0.9044], ["N", 0.2055, 0.8511, 0.6881], ["O", 0.1649, 0.8402, 0.9652], ["Y", 0.3597, 0.0533, 0.6583], ["O", 0.2737, 0.6434, 0.6799], ["O", 0.5679, 0.8011, 0.7349], ["O", 0.6518, 0.8177, 0.9619], ["N", 0.9063, 0.9577, 0.9034], ["N", 0.1826, 0.9119, 0.9062], ["Ga", 0.086, 0.9083, 0.7046], ["O", 0.8401, 0.6062, 0.9143], ["N", 0.1951, 0.1538, 0.8565], ["N", 0.7378, 0.261, 0.7961], ["Y", 0.9898, 0.848, 0.9374], ["N", 0.486, 0.9962, 0.9623], ["Y", 0.9691, 0.1491, 0.9352], ["O", 0.0316, 0.9422, 0.8061], ["Y", 0.6344, 0.6306, 0.9277], ["O", 0.191, 0.3704, 0.6212], ["O", 0.8261, 0.1973, 0.9028], ["O", 0.9814, 0.617, 0.7984], ["N", 0.8634, 0.1931, 0.6249], ["N", 0.4955, 0.4908, 0.9599], ["O", 0.2174, 0.6179, 0.7407], ["Y", 0.9603, 0.1008, 0.72], ["O", 0.5407, 0.0267, 0.6868], ["Y", 0.6687, 0.6551, 0.7238], ["Ga", 0.263, 0.0825, 0.7601], ["Ga", 0.6682, 0.0951, 0.8239], ["N", 0.8772, 0.2611, 0.728], ["N", 0.8988, 0.4394, 0.6734], ["O", 0.2149, 0.3728, 0.6784], ["Y", 0.6545, 0.4703, 0.6524], ["O", 0.9598, 0.8126, 0.8571], ["O", 0.3052, 0.6714, 0.6228], ["Y", 0.2727, 0.4619, 0.7674], ["Y", 0.1133, 0.6796, 0.6531], ["O", 0.2626, 0.8242, 0.8492], ["N", 0.8614, 0.0479, 0.7738], ["Ga", 0.5081, 0.8488, 0.9442], ["O", 0.1847, 0.8578, 0.6236], ["O", 0.8753, 0.1585, 0.8437], ["O", 0.4561, 0.4599, 0.8972], ["Y", 0.4081, 0.9971, 0.8829], ["Y", 0.3853, 0.8179, 0.7089], ["Ga", 0.3184, 0.9957, 0.9436], ["Y", 0.8445, 0.8366, 0.6526], ["O", 0.3282, 0.1488, 0.9666], ["O", 0.8774, 0.4474, 0.8477], ["O", 0.5099, 0.2734, 0.6786], ["O", 0.1023, 0.5498, 0.8973], ["N", 0.0536, 0.3683, 0.7922], ["Y", 0.0523, 0.702, 0.8795], ["Y", 0.1842, 0.5172, 0.9364], ["O", 0.4742, 0.4865, 0.7503], ["N", 0.6086, 0.896, 0.8308], ["O", 0.3024, 0.9524, 0.7813], ["N", 0.6585, 0.8313, 0.6286], ["O", 0.1588, 0.317, 0.9071], ["Y", 0.625, 0.8456, 0.7796], ["Y", 0.0433, 0.1652, 0.8139], ["O", 0.813, 0.159, 0.9647], ["N", 0.0018, 0.4983, 0.9618], ["O", 0.9995, 0.9951, 0.6224], ["Ga", 0.9294, 0.4257, 0.8085], ["N", 0.8473, 0.659, 0.6281], ["Y", 0.3735, 0.5525, 0.6509], ["O", 0.5071, 0.4945, 0.6227], ["Ga", 0.9423, 0.9241, 0.7705], ["O", 0.8241, 0.6658, 0.9661], ["N", 0.0058, 0.0144, 0.9641], ["O", 0.3637, 0.6793, 0.795], ["Ga", 0.0658, 0.9913, 0.8799], ["O", 0.877, 0.0532, 0.6759], ["Ga", 0.8553, 0.522, 0.948], ["Y", 0.577, 0.3725, 0.7696], ["O", 0.2792, 0.211, 0.7915], ["O", 0.3182, 0.1724, 0.6241], ["Ga", 0.2884, 0.3467, 0.8736], ["O", 0.5428, 0.5542, 0.6844], ["N", 0.535, 0.15, 0.8441], ["O", 0.7058, 0.4599, 0.7322], ["O", 0.1695, 0.3317, 0.9636], ["Ga", 0.6701, 0.3408, 0.8344], ["Y", 0.1924, 0.7203, 0.7784], ["Y", 0.0907, 0.449, 0.7061], ["O", 0.1685, 0.0999, 0.6861], ["Ga", 0.8866, 0.3763, 0.635], ["O", 0.685, 0.3544, 0.9636], ["Y", 0.7016, 0.2829, 0.7058], ["Y", 0.0828, 0.1872, 0.6498], ["N", 0.0822, 0.9747, 0.7424], ["Y", 0.8551, 0.7037, 0.8172], ["O", 0.4575, 0.1608, 0.9168], ["O", 0.427, 0.1982, 0.7397], ["O", 0.654, 0.4829, 0.816], ["O", 0.3487, 0.6851, 0.9636]]}, "structure_after_r2scan": {"lattice_angstrom": [[9.228, 5.328, 0.0], [-9.228, 5.328, 0.0], [0.0, 0.0, 46.612]], "sites_fractional": [["Si", 0.0003, 0.5015, 0.5796], ["Si", 0.1694, 0.8421, 0.5889], ["Si", 0.9981, 0.9974, 0.5873], ["Si", 0.1738, 0.3417, 0.587], ["Si", 0.3304, 0.6693, 0.5884], ["Si", 0.33, 0.1683, 0.5897], ["Si", 0.5047, 0.5006, 0.5879], ["Si", 0.6638, 0.8299, 0.5919], ["Si", 0.499, 0.0023, 0.5892], ["Si", 0.6672, 0.3288, 0.587], ["Si", 0.8371, 0.666, 0.5917], ["Si", 0.8363, 0.1674, 0.5883], ["C", 0.1659, 0.6712, 0.5743], ["C", 0.3349, 0.0044, 0.5748], ["C", 0.1653, 0.1688, 0.5747], ["C", 0.3391, 0.5061, 0.5742], ["C", 0.4991, 0.8346, 0.576], ["C", 0.5005, 0.3318, 0.575], ["C", 0.6705, 0.6678, 0.5759], ["C", 0.8311, 0.9982, 0.5753], ["C", 0.668, 0.165, 0.5743], ["C", 0.8319, 0.4992, 0.5743], ["C", 0.0002, 0.8322, 0.5749], ["C", 0.003, 0.3352, 0.5736], ["Si", 0.1671, 0.6684, 0.5331], ["Si", 0.3335, 0.0013, 0.5345], ["Si", 0.1667, 0.1668, 0.5343], ["Si", 0.3355, 0.5017, 0.534], ["Si", 0.5006, 0.8334, 0.535], ["Si", 0.4996, 0.3322, 0.5344], ["Si", 0.668, 0.6679, 0.5351], ["Si", 0.8317, 0.9986, 0.5347], ["Si", 0.6661, 0.1652, 0.5341], ["Si", 0.8324, 0.5002, 0.5332], ["Si", 0.9995, 0.8329, 0.5345], ["Si", 0.0002, 0.3327, 0.5329], ["C", 0.1667, 0.5, 0.5205], ["C", 0.3333, 0.8333, 0.5205], ["C", 0.1667, 1.0, 0.5205], ["C", 0.3333, 0.3333, 0.5205], ["C", 0.5, 0.6667, 0.5205], ["C", 0.5, 0.1667, 0.5205], ["C", 0.6667, 0.5, 0.5205], ["C", 0.8333, 0.8333, 0.5205], ["C", 0.6667, 1.0, 0.5205], ["C", 0.8333, 0.3333, 0.5205], ["C", 0.0, 0.6667, 0.5205], ["C", 0.0, 0.1667, 0.5205], ["Si", 0.1667, 0.5, 0.4799], ["Si", 0.3333, 0.8333, 0.4799], ["Si", 0.1667, 1.0, 0.4799], ["Si", 0.3333, 0.3333, 0.4799], ["Si", 0.5, 0.6667, 0.4799], ["Si", 0.5, 0.1667, 0.4799], ["Si", 0.6667, 0.5, 0.4799], ["Si", 0.8333, 0.8333, 0.4799], ["Si", 0.6667, 1.0, 0.4799], ["Si", 0.8333, 0.3333, 0.4799], ["Si", 0.0, 0.6667, 0.4799], ["Si", 0.0, 0.1667, 0.4799], ["C", 0.1667, 0.6667, 0.4664], ["C", 0.3333, 0.0, 0.4664], ["C", 0.1667, 0.1667, 0.4664], ["C", 0.3333, 0.5, 0.4664], ["C", 0.5, 0.8333, 0.4664], ["C", 0.5, 0.3333, 0.4664], ["C", 0.6667, 0.6667, 0.4664], ["C", 0.8333, 0.0, 0.4664], ["C", 0.6667, 0.1667, 0.4664], ["C", 0.8333, 0.5, 0.4664], ["C", 0.0, 0.8333, 0.4664], ["C", 0.0, 0.3333, 0.4664], ["Si", 0.1667, 0.6667, 0.4259], ["Si", 0.3333, 0.0, 0.4259], ["Si", 0.1667, 0.1667, 0.4259], ["Si", 0.3333, 0.5, 0.4259], ["Si", 0.5, 0.8333, 0.4259], ["Si", 0.5, 0.3333, 0.4259], ["Si", 0.6667, 0.6667, 0.4259], ["Si", 0.8333, 0.0, 0.4259], ["Si", 0.6667, 0.1667, 0.4259], ["Si", 0.8333, 0.5, 0.4259], ["Si", 0.0, 0.8333, 0.4259], ["Si", 0.0, 0.3333, 0.4259], ["C", 1.0, 0.5, 0.4125], ["C", 0.1667, 0.8333, 0.4125], ["C", 0.0, 0.0, 0.4125], ["C", 0.1667, 0.3333, 0.4125], ["C", 0.3333, 0.6667, 0.4125], ["C", 0.3333, 0.1667, 0.4125], ["C", 0.5, 0.5, 0.4125], ["C", 0.6667, 0.8333, 0.4125], ["C", 0.5, 1.0, 0.4125], ["C", 0.6667, 0.3333, 0.4125], ["C", 0.8333, 0.6667, 0.4125], ["C", 0.8333, 0.1667, 0.4125], ["Si", 1.0, 0.5, 0.3719], ["Si", 0.1667, 0.8333, 0.3719], ["Si", 0.0, 0.0, 0.3719], ["Si", 0.1667, 0.3333, 0.3719], ["Si", 0.3333, 0.6667, 0.3719], ["Si", 0.3333, 0.1667, 0.3719], ["Si", 0.5, 0.5, 0.3719], ["Si", 0.6667, 0.8333, 0.3719], ["Si", 0.5, 1.0, 0.3719], ["Si", 0.6667, 0.3333, 0.3719], ["Si", 0.8333, 0.6667, 0.3719], ["Si", 0.8333, 0.1667, 0.3719], ["C", 0.1667, 0.6667, 0.3583], ["C", 0.3333, 0.0, 0.3583], ["C", 0.1667, 0.1667, 0.3583], ["C", 0.3333, 0.5, 0.3583], ["C", 0.5, 0.8333, 0.3583], ["C", 0.5, 0.3333, 0.3583], ["C", 0.6667, 0.6667, 0.3583], ["C", 0.8333, 0.0, 0.3583], ["C", 0.6667, 0.1667, 0.3583], ["C", 0.8333, 0.5, 0.3583], ["C", 0.0, 0.8333, 0.3583], ["C", 0.0, 0.3333, 0.3583], ["H", 0.1667, 0.6667, 0.3354], ["H", 0.3333, 0.0, 0.3354], ["H", 0.1667, 0.1667, 0.3354], ["H", 0.3333, 0.5, 0.3354], ["H", 0.5, 0.8333, 0.3354], ["H", 0.5, 0.3333, 0.3354], ["H", 0.6667, 0.6667, 0.3354], ["H", 0.8333, 0.0, 0.3354], ["H", 0.6667, 0.1667, 0.3354], ["H", 0.8333, 0.5, 0.3354], ["H", 0.0, 0.8333, 0.3354], ["H", 0.0, 0.3333, 0.3354], ["Si", 0.0001, 0.497, 0.999], ["Si", 0.1642, 0.8315, 0.0008], ["Si", 0.0007, 0.0015, 0.9996], ["Si", 0.1653, 0.3297, 0.9996], ["Si", 0.3347, 0.668, 1.0], ["Si", 0.3309, 0.1614, 0.0018], ["Si", 0.4967, 0.496, 0.997], ["Si", 0.6651, 0.8294, 0.9986], ["Si", 0.4957, 0.9976, 0.9998], ["Si", 0.667, 0.335, 0.0001], ["Si", 0.8299, 0.6664, 0.002], ["Si", 0.8281, 0.1624, 0.0], ["C", 0.1664, 0.6648, 0.013], ["C", 0.3311, 0.9961, 0.0145], ["C", 0.1674, 0.1669, 0.0141], ["C", 0.3321, 0.4991, 0.0122], ["C", 0.501, 0.8333, 0.0129], ["C", 0.4992, 0.3322, 0.0128], ["C", 0.662, 0.6635, 0.0129], ["C", 0.8299, 0.9967, 0.013], ["C", 0.6633, 0.1661, 0.013], ["C", 0.8339, 0.4998, 0.0135], ["C", 0.9982, 0.8321, 0.0139], ["C", 0.998, 0.3296, 0.0128], ["Si", 0.1665, 0.666, 0.0538], ["Si", 0.333, 0.9991, 0.0544], ["Si", 0.1666, 0.1669, 0.0542], ["Si", 0.3333, 0.4997, 0.0534], ["Si", 0.5005, 0.8334, 0.0537], ["Si", 0.5001, 0.3337, 0.0537], ["Si", 0.6651, 0.6661, 0.0537], ["Si", 0.8324, 0.9989, 0.0536], ["Si", 0.6657, 0.1665, 0.0538], ["Si", 0.8337, 0.4998, 0.054], ["Si", 0.9998, 0.8333, 0.0541], ["Si", 0.9998, 0.3326, 0.0536], ["C", 0.1667, 0.5, 0.0674], ["C", 0.3333, 0.8333, 0.0674], ["C", 0.1667, 1.0, 0.0674], ["C", 0.3333, 0.3333, 0.0674], ["C", 0.5, 0.6667, 0.0674], ["C", 0.5, 0.1667, 0.0674], ["C", 0.6667, 0.5, 0.0674], ["C", 0.8333, 0.8333, 0.0674], ["C", 0.6667, 1.0, 0.0674], ["C", 0.8333, 0.3333, 0.0674], ["C", 0.0, 0.6667, 0.0674], ["C", 0.0, 0.1667, 0.0674], ["Si", 0.1667, 0.5, 0.108], ["Si", 0.3333, 0.8333, 0.108], ["Si", 0.1667, 1.0, 0.108], ["Si", 0.3333, 0.3333, 0.108], ["Si", 0.5, 0.6667, 0.108], ["Si", 0.5, 0.1667, 0.108], ["Si", 0.6667, 0.5, 0.108], ["Si", 0.8333, 0.8333, 0.108], ["Si", 0.6667, 1.0, 0.108], ["Si", 0.8333, 0.3333, 0.108], ["Si", 0.0, 0.6667, 0.108], ["Si", 0.0, 0.1667, 0.108], ["C", 0.1667, 0.6667, 0.1216], ["C", 0.3333, 0.0, 0.1216], ["C", 0.1667, 0.1667, 0.1216], ["C", 0.3333, 0.5, 0.1216], ["C", 0.5, 0.8333, 0.1216], ["C", 0.5, 0.3333, 0.1216], ["C", 0.6667, 0.6667, 0.1216], ["C", 0.8333, 0.0, 0.1216], ["C", 0.6667, 0.1667, 0.1216], ["C", 0.8333, 0.5, 0.1216], ["C", 0.0, 0.8333, 0.1216], ["C", 0.0, 0.3333, 0.1216], ["Si", 0.1667, 0.6667, 0.1621], ["Si", 0.3333, 0.0, 0.1621], ["Si", 0.1667, 0.1667, 0.1621], ["Si", 0.3333, 0.5, 0.1621], ["Si", 0.5, 0.8333, 0.1621], ["Si", 0.5, 0.3333, 0.1621], ["Si", 0.6667, 0.6667, 0.1621], ["Si", 0.8333, 0.0, 0.1621], ["Si", 0.6667, 0.1667, 0.1621], ["Si", 0.8333, 0.5, 0.1621], ["Si", 0.0, 0.8333, 0.1621], ["Si", 0.0, 0.3333, 0.1621], ["C", 1.0, 0.5, 0.1754], ["C", 0.1667, 0.8333, 0.1754], ["C", 0.0, 0.0, 0.1754], ["C", 0.1667, 0.3333, 0.1754], ["C", 0.3333, 0.6667, 0.1754], ["C", 0.3333, 0.1667, 0.1754], ["C", 0.5, 0.5, 0.1754], ["C", 0.6667, 0.8333, 0.1754], ["C", 0.5, 1.0, 0.1754], ["C", 0.6667, 0.3333, 0.1754], ["C", 0.8333, 0.6667, 0.1754], ["C", 0.8333, 0.1667, 0.1754], ["Si", 1.0, 0.5, 0.2161], ["Si", 0.1667, 0.8333, 0.2161], ["Si", 0.0, 0.0, 0.2161], ["Si", 0.1667, 0.3333, 0.2161], ["Si", 0.3333, 0.6667, 0.2161], ["Si", 0.3333, 0.1667, 0.2161], ["Si", 0.5, 0.5, 0.2161], ["Si", 0.6667, 0.8333, 0.2161], ["Si", 0.5, 1.0, 0.2161], ["Si", 0.6667, 0.3333, 0.2161], ["Si", 0.8333, 0.6667, 0.2161], ["Si", 0.8333, 0.1667, 0.2161], ["C", 0.1667, 0.6667, 0.2296], ["C", 0.3333, 0.0, 0.2296], ["C", 0.1667, 0.1667, 0.2296], ["C", 0.3333, 0.5, 0.2296], ["C", 0.5, 0.8333, 0.2296], ["C", 0.5, 0.3333, 0.2296], ["C", 0.6667, 0.6667, 0.2296], ["C", 0.8333, 0.0, 0.2296], ["C", 0.6667, 0.1667, 0.2296], ["C", 0.8333, 0.5, 0.2296], ["C", 0.0, 0.8333, 0.2296], ["C", 0.0, 0.3333, 0.2296], ["H", 0.1667, 0.6667, 0.2526], ["H", 0.3333, 0.0, 0.2526], ["H", 0.1667, 0.1667, 0.2526], ["H", 0.3333, 0.5, 0.2526], ["H", 0.5, 0.8333, 0.2526], ["H", 0.5, 0.3333, 0.2526], ["H", 0.6667, 0.6667, 0.2526], ["H", 0.8333, 0.0, 0.2526], ["H", 0.6667, 0.1667, 0.2526], ["H", 0.8333, 0.5, 0.2526], ["H", 0.0, 0.8333, 0.2526], ["H", 0.0, 0.3333, 0.2526], ["Y", 0.3436, 0.298, 0.9346], ["Y", 0.2788, 0.0328, 0.8229], ["O", 0.2324, 0.4461, 0.8516], ["O", 0.1557, 0.2944, 0.7324], ["Y", 0.6593, 0.1763, 0.935], ["O", 0.6842, 0.3293, 0.6223], ["O", 0.8714, 0.8022, 0.7011], ["O", 0.5007, 0.0142, 0.6244], ["Y", 0.3732, 0.6897, 0.8414], ["Y", 0.6707, 0.0093, 0.6519], ["Y", 0.7372, 0.9694, 0.8782], ["O", 0.7625, 0.7303, 0.7754], ["Y", 0.352, 0.3091, 0.706], ["Ga", 0.8686, 0.2188, 0.7673], ["Y", 0.9946, 0.3373, 0.8731], ["N", 0.5211, 0.8702, 0.9046], ["N", 0.1989, 0.838, 0.6885], ["O", 0.1647, 0.8386, 0.9654], ["Y", 0.353, 0.0426, 0.6575], ["O", 0.2692, 0.6315, 0.6805], ["O", 0.5553, 0.7798, 0.7361], ["O", 0.6505, 0.814, 0.9623], ["N", 0.9021, 0.9464, 0.9038], ["N", 0.1773, 0.9017, 0.906], ["Ga", 0.0816, 0.8981, 0.7047], ["O", 0.8364, 0.5972, 0.9143], ["N", 0.1916, 0.1409, 0.8561], ["N", 0.7302, 0.2421, 0.7971], ["Y", 0.9873, 0.8412, 0.9377], ["N", 0.4854, 0.9913, 0.9623], ["Y", 0.9647, 0.1402, 0.9355], ["O", 0.0321, 0.9307, 0.8057], ["Y", 0.6303, 0.6237, 0.9277], ["O", 0.1854, 0.3644, 0.6214], ["O", 0.8175, 0.182, 0.903], ["O", 0.9757, 0.5991, 0.7993], ["N", 0.8577, 0.1847, 0.6248], ["N", 0.4914, 0.4865, 0.96], ["O", 0.2051, 0.6018, 0.7408], ["Y", 0.9513, 0.0857, 0.7196], ["O", 0.5302, 0.009, 0.6881], ["Y", 0.6615, 0.6381, 0.7246], ["Ga", 0.2693, 0.0637, 0.7595], ["Ga", 0.6575, 0.0757, 0.8243], ["N", 0.8588, 0.2402, 0.7274], ["N", 0.9184, 0.4501, 0.6717], ["O", 0.2122, 0.3629, 0.6786], ["Y", 0.6478, 0.4641, 0.6528], ["O", 0.9511, 0.7985, 0.8568], ["O", 0.2993, 0.6629, 0.6228], ["Y", 0.2622, 0.4519, 0.7664], ["Y", 0.1145, 0.6738, 0.6534], ["O", 0.2564, 0.8088, 0.8495], ["N", 0.8553, 0.0313, 0.7741], ["Ga", 0.5044, 0.8414, 0.9447], ["O", 0.1834, 0.8529, 0.6237], ["O", 0.873, 0.1399, 0.8446], ["O", 0.4504, 0.4514, 0.8974], ["Y", 0.4022, 0.98, 0.8834], ["Y", 0.3755, 0.8007, 0.7098], ["Ga", 0.3186, 0.9918, 0.9442], ["Y", 0.8453, 0.8303, 0.6525], ["O", 0.3299, 0.1468, 0.9667], ["O", 0.87, 0.4283, 0.8481], ["O", 0.5071, 0.2619, 0.6788], ["O", 0.0944, 0.5368, 0.8973], ["N", 0.0451, 0.3484, 0.792], ["Y", 0.044, 0.6893, 0.8799], ["Y", 0.1813, 0.5114, 0.9365], ["O", 0.459, 0.4664, 0.7496], ["N", 0.6, 0.8783, 0.831], ["O", 0.3033, 0.9344, 0.7815], ["N", 0.6603, 0.8258, 0.6288], ["O", 0.1521, 0.3036, 0.9069], ["Y", 0.6214, 0.8306, 0.7801], ["Y", 0.0343, 0.1483, 0.8148], ["O", 0.8116, 0.1553, 0.9649], ["N", 0.0018, 0.4966, 0.9619], ["O", 0.9967, 0.9884, 0.6224], ["Ga", 0.9228, 0.4069, 0.8088], ["N", 0.8441, 0.6508, 0.6281], ["Y", 0.3664, 0.5422, 0.6508], ["O", 0.5049, 0.4902, 0.623], ["Ga", 0.9417, 0.9123, 0.7703], ["O", 0.8211, 0.6609, 0.9661], ["N", 0.0068, 0.0101, 0.964], ["O", 0.3523, 0.6605, 0.7954], ["Ga", 0.0611, 0.9786, 0.8798], ["O", 0.876, 0.0476, 0.6753], ["Ga", 0.853, 0.5172, 0.9485], ["Y", 0.5572, 0.358, 0.7719], ["O", 0.3068, 0.1995, 0.7904], ["O", 0.316, 0.169, 0.6245], ["Ga", 0.2818, 0.3328, 0.8736], ["O", 0.5351, 0.5399, 0.685], ["N", 0.5287, 0.1326, 0.8448], ["O", 0.6907, 0.4438, 0.734], ["O", 0.1658, 0.3275, 0.9637], ["Ga", 0.6646, 0.3228, 0.8342], ["Y", 0.1843, 0.7042, 0.7788], ["Y", 0.0779, 0.4337, 0.7058], ["O", 0.1672, 0.0893, 0.6857], ["Ga", 0.856, 0.3411, 0.64], ["O", 0.6832, 0.3498, 0.9638], ["Y", 0.6501, 0.2391, 0.712], ["Y", 0.0833, 0.1792, 0.6495], ["N", 0.0855, 0.9669, 0.7426], ["Y", 0.8501, 0.6883, 0.8171], ["O", 0.4524, 0.1486, 0.9167], ["O", 0.4368, 0.1768, 0.7386], ["O", 0.6483, 0.4676, 0.8166], ["O", 0.3441, 0.6792, 0.9639]]}, "definitions": "The barrier for holes is the channel's valence edge less the insulator's, and that for electrons is the insulator's conduction edge less the channel's. By our own rule, the glass's valence edge passes over one filled level for every 20 anions, which in oxides usually puts it 0.2 to 0.7 eV under the highest, and with nitrogen can put it further. Its conduction edge passes over up to as many empty levels that are spread over fewer than ten atoms.", "run_times": ["r²SCAN and HSE06 on the channel's crystal (8 atoms): 8 s on 16 vCPUs (Intel Xeon).", "melt, quench and vibrations of the glass with PET-MAD, 6 runs (106 atoms): 894 to 1,851 s each on 4 vCPUs (AMD EPYC, Intel Xeon).", "r²SCAN relaxation of the glass in the DFT code, 6 runs (106 atoms): 203 to 1,067 s each on 16 vCPUs (Intel Xeon).", "levels of the glass in the DFT code, once with HSE06 and twice with dielectric-dependent PBE0, 6 runs (106 atoms): 398 to 721 s each on 16 vCPUs (Intel Xeon).", "melt and quench of the insulator on the channel with PET-MAD, 10 runs (280 atoms): 864 to 1,593 s each on 16 vCPUs (AMD EPYC, Intel Xeon).", "r²SCAN relaxation of the stack in the DFT code, 10 runs (376 atoms): 306 to 758 s each on 16 vCPUs (Intel Xeon)."]}